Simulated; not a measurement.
{"title": "A matched pair for the selective deposition of HfO₂: Hf(MeCp)₂Me(OMe), with SiMe₂(NMe₂)₂ as the inhibitor, on Cu(111) and on SiO₂", "precursor": "Hf(MeCp)₂Me(OMe) [methoxo(methyl)bis(methylcyclopentadienyl)hafnium]", "inhibitor": "SiMe₂(NMe₂)₂ [bis(dimethylamino)dimethylsilane]", "co-reactant": "H₂O [water]", "series": ["Selective deposition: each precursor, after SiMe₂(NMe₂)₂ [bis(dimethylamino)dimethylsilane], on two surfaces. The first is bare Cu(111), and the second is amorphous SiO₂ with 4.1 OH per nm²", "Selective deposition: Hf(MeCp)₂Me(OMe) [methoxo(methyl)bis(methylcyclopentadienyl)hafnium], after each inhibitor, on two surfaces. The first is bare Cu(111), and the second is amorphous SiO₂ with 4.1 OH per nm²"], "method": "Plane-wave PAW DFT, on periodic slabs. Learned potentials quenched any glass and proposed the poses and paths, and r²SCAN+rVV10 refined the lowest, so it gives the structures, bond lengths and charges. The other functionals' energies are single points on those structures, with hybrids only where the slab has a gap. A lower pose or path may exist, and only a few sorts of first reaction were searched. On a layer those were up to three sorts at what is left of the surface, and one attack on the inhibitor.", "known_errors": "Such calculations failed our test of whether they predict a measured selectivity. A kinetic rule, which we fixed beforehand, turned their energies into a call of growth on one surface, on the other, or with no selectivity. It was right for 22 of 50 published cases (44%), where always saying “no selectivity” is right for 25. Of the 25 selective cases it got 6 and had 3 backwards, and it called 9 of the other 25 selective. Where all the functionals agreed it was right for 19 of 38. On 24 further cases it got 11, as does that same guess. This tests the slabs, the energies and that rule together, and says nothing of any one energy's accuracy. The simpler comparisons of rates that are given here weren't tested themselves, and neither they nor the methods' agreement should be read as a forecast of whether or where a film grows. Each surface is one small, ideal patch, which is taken to stay as it is. A rate is that of the most reactive site that was found, however scarce, so a face with few such sites can seem as reactive as one with many. Steps, grain boundaries, dirt, later reactions, the precursor's decomposition in the gas and the growth of nuclei are left out, so a ratio of first steps' rates isn't a film's selectivity. This method's transition states missed our check against measurements: r²SCAN+rVV10 put 18 of 19, mostly of small molecules on silicon and metals, lower against the gas than experiments do, and was off by 0.38 eV on average (76% of their mean size, or 3.7 decades in a rate at 250 °C), and rev-vdW-DF2 by 0.30 eV (59%). A second check judged r²SCAN+rVV10's mean errors by pass marks that we fixed beforehand. Its measurements are mostly of small molecules, and its desorptions mostly of weakly bound ones, near 200 K. The 55 free-energy barriers to desorption from metals were 22% off, mostly too high, which passes, but is no better than guessing one value for all (rev-vdW-DF2 was 30% off, mostly too low, and misses). Without Au and Ag r²SCAN+rVV10's error is 32%, which would miss. The 31 on bare oxides and graphite were 18% off, which passes (rev-vdW-DF2 was 29% off, and misses). The 20 prefactors of desorption were 1.5 decades off, mostly too high, which only just passes, but is no better than guessing one value for all. The 16 free-energy barriers to a first reaction on metals were 26% off, mostly too low, which misses (rev-vdW-DF2 was 26% off, mostly too low, and misses). The 14 free-energy barriers to a layer's decomposition on metals were 51% off, mostly too high, which misses, and is no better than guessing one value for all (rev-vdW-DF2 was 50% off, and misses). The worst was four times too high, in a perfect layer that left its fragments no free site, and 3 more layers gave no value. The 10 chances that a precursor reacts at a collision were 4.2 decades off, too high in 8, which misses, and is no better than guessing one value for all (rev-vdW-DF2 was 4.0 decades off, too high in 8, and misses). About half of those references are our estimates from the dose that saturates a face, whereas the calculation is for its best site. The 12 chances that H₂ or CH₄ reacts at a collision with a metal were 1.6 decades off, too high in 12, which passes (rev-vdW-DF2 was 1.0 decades off, too high in 10, and passes). The 43 full layers' densities were 27% off, which misses. On metals the outcome was right for 42 of 43 molecules that react on heating, and 18 of 27 that leave whole, which misses. Another 5 of its slowest cases hadn't ended. No rate was checked for a precursor of Mo, Ru or Hf, on a native oxide, or for any precursor on a layer. The SiO₂ slab isn't in its lowest form. The values here count from the slab as it was prepared, unless they say otherwise.", "definitions": "Energies are electronic ones, in eV, with no zero-point term. A binding energy, a top and a reaction energy count from the surface and the molecule apart, and are negative where they lie lower. A reaction's top is its highest saddle, or what stands in for one, and its products may lie higher still. Its barrier is that top above the whole molecule's bound state, as it's given. No barrier was searched between that state and the gas or a path's start, so the desorption barrier is taken as the binding's size. A reaction's values are those of the site where its path was followed, and its product may lie lower at another. A table of the fastest reaction's rates takes each method's own fastest at each temperature. But on a layer each reaction's way in from the gas was followed too, and gives the top where it's the harder step. A layer's loss counts from the intact layer, with any co-reactant apart. It's that of one of the better-held molecules, so a weaker one may go sooner, and the last ones later. A method that has no value for it is given r²SCAN+rVV10's in the fates. Those and the uptakes are a freshly dosed layer's, before any co-reactant. A star marks what is bound to the surface, and ·H a molecule or ligand that has taken up a hydrogen.", "rates": {"about": "Rates are by transition-state theory, from each named method's energies on r²SCAN+rVV10's structures, with a value for each temperature. The spread is the range of the methods' logarithms. rev-vdW-DF2 and optB88-vdW are close kin, so their agreement shows little. Gases are ideal, with their translation, rigid rotation, symmetry number and spin. Calculated vibrations are r²SCAN+rVV10's harmonic ones, of the whole molecule and of the surface's light atoms that it engages. A small imaginary one counts as real, and any under 50 cm⁻¹ is raised to that. Estimated vibrations come from a rule of ours, which turns a gas's rigid motions into soft vibrations and is fitted to calculated ones, so their prefactors are only typical ones. On 919 calculated states, most of them outside that fit, it misses the free energy's thermal part by 12% on average (about 13-fold in a rate at 280 °C), and by far more with bulky ligands, so it's shifted to match a like calculated state where there is one. For a bulky precursor that is bonded or reacting on an insulator's layer, that shift instead comes from fits of ours to how tightly its structure is held, made on about 4,000 calculated states. With each face left out in turn, they miss those states' thermal part by 5% on average (about threefold in a rate at 250 °C). They're less sure in the most crowded states, and at a top that is no saddle. Every site is taken to cover 0.2 nm², to match the calculated one, to ignore its neighbours and to trap each molecule that strikes it while it's empty. Desorption follows from that by detailed balance. “At once” marks a constant over kT/h, about 10¹³ s⁻¹, where this theory fails and no spread is given. A reaction's rate is how fast an unreacted site is converted for good, if that were its only reaction. A product can fall back until its by-product leaves, or until a further step uses it up, which is assumed to take a second. Only the time that a site spends unreacted is counted, so a rate can exceed that step's. A layer's group that leaves as a molecule counts as lost only once it's in the gas. An H atom that splits off an arriving molecule on a metal is assumed not to return. The rate includes the wait for a molecule, so it can't exceed the collisions, and methods that all reach that limit may still differ on the barrier. Tunnelling, other conformers and a weakly bound molecule's free gliding are left out, so the spread isn't the whole error. These are single steps on an ideal face, and not rates of growth.", "celsius": [150, 250, 350], "pressures_Pa": {"precursor": 10, "inhibitor": 100, "co-reactant": 100}}, "surfaces": {"Cu(111)": {"is": "bare Cu(111)", "work_function_eV": {"r²SCAN+rVV10": 4.94}}, "SiO₂": {"is": "amorphous SiO₂ with 4.1 OH per nm²", "note": "This is one patch of 1.5 nm² of one glass, whose sites differ from each other and from other patches'. It has strained small rings, and hollows about 5 Å deep.", "its_form_here": "These are the values of another form of the surface, 0.02 eV below the prepared one in r²SCAN+rVV10, to which it relaxed once a molecule was taken off.", "slab's_band_edges_from_the_vacuum_eV": {"r²SCAN+rVV10": {"highest_filled": -7.93, "lowest_empty": -1.73}, "HSE06-D3(BJ)": {"highest_filled": -8.87, "lowest_empty": -1.54}}}}, "precursor_on_the_clean_surfaces": {"Cu(111)": {"cell": "1.48 nm², 108 atoms before the gas, 3×3 k-points and 540 eV", "whole_molecule": {"held_by": "no bond or hydrogen bond, going by distances", "shortest_distances_Å": {"its H to the face's Cu": 1.98}, "bader_charge_of_the_bound_molecule_e": 0.03, "binding_energy_eV": {"r²SCAN+rVV10": -1.19, "rev-vdW-DF2": -0.87, "optB88-vdW": -1.08, "spread": "0.32 eV (27%)"}, "vibrations": "calculated", "desorption": {"log10_prefactor_per_second_at_250_C": 18.1, "log10_rate_constant_per_second": {"r²SCAN+rVV10": [4.6, 7.2, 9.0], "rev-vdW-DF2": [8.3, 10.2, 11.5], "optB88-vdW": [5.9, 8.3, 9.8], "spread": [3.7, 3.0, 2.5]}}}, "fastest_reaction_by_r²SCAN+rVV10_at_250_C": {"equation": "Hf(MeCp)₂Me(OMe) → C₁₄H₁₉HfO* + H*, by C–H scission", "doubts": ["Some of these results are doubtful; see the notes after them."], "sort": "scission of one of its C–H bonds", "lengths_at_its_top_Å": {"C–H, parting": 1.7}, "bader_charge_of_the_gas's_atoms_at_its_end_e": -0.62, "barrier_eV": {"r²SCAN+rVV10": 1.13, "rev-vdW-DF2": 1.34, "optB88-vdW": 1.42, "spread": "0.29 eV (26%)"}, "reaction_energy_eV": {"r²SCAN+rVV10": -1.23, "rev-vdW-DF2": -0.53, "optB88-vdW": -0.6, "spread": "0.70 eV (57%)"}, "vibrations": "calculated", "log10_prefactor_per_second_at_250_C": 10.9, "notes_on_the_results": {"doubts": ["By r²SCAN+rVV10 at 250 °C its H could return within a second, so its rate holds only if that H is carried off.", "Its reaction energy is that of a lower form of the product, to which no way was calculated."]}}, "log10_rate_of_the_fastest_reaction_per_site_per_second": {"r²SCAN+rVV10": [-1.3, -1.9, -2.1], "rev-vdW-DF2": [-7.6, -6.8, -6.2], "optB88-vdW": [-6.1, -5.6, -5.2], "spread": [6.3, 4.9, 4.1]}, "other_reactions": [{"equation": "Hf(MeCp)₂Me(OMe) → Hf(MeCp)₂(OMe)* + Me*", "doubts": ["Some of these results are doubtful; see the notes after them."], "r²SCAN+rVV10": {"reaction_energy_eV": -1.2}, "notes_on_the_results": {"doubts": ["Its top is a constrained structure, and no saddle.", "At 250 °C its product mostly falls back."]}}]}, "SiO₂": {"cell": "1.45 nm², 101 atoms before the gas, 1×1 k-points and 540 eV", "whole_molecule": {"held_by": "1 hydrogen bond between its O and the face's H", "shortest_distances_Å": {"its O to the face's H": 1.56}, "its_most_stretched_bond": "Hf–O, by 4%", "bader_charge_of_the_bound_molecule_e": 0.09, "binding_energy_eV": {"r²SCAN+rVV10": -1.55, "rev-vdW-DF2": -1.45, "optB88-vdW": -1.84, "HSE06-D3(BJ)": -1.7, "ωB97M-V": -1.61, "spread": "0.39 eV (25%)"}, "vibrations": "calculated", "desorption": {"log10_prefactor_per_second_at_250_C": 20.0, "log10_rate_constant_per_second": {"r²SCAN+rVV10": [2.6, 6.0, 8.2], "rev-vdW-DF2": [3.8, 6.9, 9.0], "optB88-vdW": [-0.9, 3.1, 5.8], "HSE06-D3(BJ)": [0.8, 4.5, 6.9], "ωB97M-V": [1.9, 5.4, 7.7], "spread": [4.7, 3.8, 3.2]}}}, "fastest_reaction_by_r²SCAN+rVV10_at_250_C": {"equation": "O–H* + Hf(MeCp)₂Me(OMe) → O–Hf(MeCp)₂(OMe)* + CH₄", "doubts": ["Some of these results are doubtful; see the notes after them."], "sort": "exchange of its Me with the face's O–H", "lengths_at_its_top_Å": {"O–H, parting": 1.29, "Hf–C, parting": 2.41, "H–C, forming": 1.38, "Hf–O, forming": 3.57}, "barrier_eV": {"r²SCAN+rVV10": 0.81, "rev-vdW-DF2": 0.73, "optB88-vdW": 0.78, "HSE06-D3(BJ)": 0.91, "ωB97M-V": 1.0, "spread": "0.27 eV (33%)"}, "reaction_energy_with_the_by_product_in_the_gas_eV": {"r²SCAN+rVV10": -2.88, "rev-vdW-DF2": -2.74, "optB88-vdW": -3.15, "HSE06-D3(BJ)": -2.94, "ωB97M-V": -2.95, "spread": "0.41 eV (14%)"}, "desorption_barrier_of_the_by_product_eV": "The products lie under 0.1 eV higher apart than where the path ended, which may be a strained state.", "vibrations": "calculated and estimated", "log10_prefactor_per_second_at_250_C": 12.4, "notes_on_the_results": {"doubts": ["Another proposed path, which might be lower, came to nothing in DFT."]}}, "log10_rate_of_the_fastest_reaction_per_site_per_second": {"r²SCAN+rVV10": [3.4, 3.3, 2.2], "rev-vdW-DF2": [3.9, 3.1, 2.1], "optB88-vdW": [3.7, 4.1, 4.0], "HSE06-D3(BJ)": [2.4, 3.6, 2.7], "ωB97M-V": [2.5, 2.9, 1.7], "spread": [1.5, 1.2, 2.3]}, "other_reactions": [{"equation": "O–H* + Hf(MeCp)₂Me(OMe) → O–Hf(MeCp)₂Me* + MeOH", "r²SCAN+rVV10": {"reaction_energy_with_the_by_product_in_the_gas_eV": -1.07}}]}}, "inhibitor_on_the_clean_surfaces": {"Cu(111)": {"cell": "0.88 nm², 64 atoms before the gas, 4×4 k-points and 510 eV", "whole_molecule": {"held_by": "no bond or hydrogen bond, going by distances", "shortest_distances_Å": {"its N to the face's Cu": 2.35}, "its_most_stretched_bond": "Si–N, by 3%", "bader_charge_of_the_bound_molecule_e": 0.01, "binding_energy_eV": {"r²SCAN+rVV10": -1.16, "rev-vdW-DF2": -0.77, "optB88-vdW": -0.94, "spread": "0.39 eV (34%)"}, "vibrations": "calculated", "desorption": {"log10_prefactor_per_second_at_250_C": 19.7, "log10_rate_constant_per_second": {"r²SCAN+rVV10": [6.9, 9.4, 11.0], "rev-vdW-DF2": [11.5, "at once", "at once"], "optB88-vdW": [9.5, 11.5, 12.8], "spread": [4.6, null, null]}}}, "fastest_reaction_by_r²SCAN+rVV10_at_250_C": {"equation": "SiMe₂(NMe₂)₂ → C₆H₁₇N₂Si* + H*, by C–H scission", "doubts": ["Some of these results are doubtful; see the notes after them."], "sort": "scission of one of its C–H bonds", "lengths_at_its_top_Å": {"C–H, parting": 1.96}, "bader_charge_of_the_gas's_atoms_at_its_end_e": -0.38, "barrier_eV": {"r²SCAN+rVV10": 1.09, "rev-vdW-DF2": 0.92, "optB88-vdW": 0.98, "spread": "0.17 eV (16%)"}, "top_eV": {"r²SCAN+rVV10": -0.06, "rev-vdW-DF2": 0.15, "optB88-vdW": 0.04, "spread": "0.21 eV"}, "reaction_energy_eV": {"r²SCAN+rVV10": -0.47, "rev-vdW-DF2": -0.07, "optB88-vdW": -0.18, "spread": "0.40 eV (85%)"}, "vibrations": "calculated", "log10_prefactor_per_second_at_250_C": 14.9, "notes_on_the_results": {"doubts": ["By r²SCAN+rVV10 at 250 °C its H could return within a second, so its rate holds only if that H is carried off.", "Its reaction energy is that of a lower form of the product, to which no way was calculated."]}}, "log10_rate_of_the_fastest_reaction_per_site_per_second": {"r²SCAN+rVV10": [1.8, 1.5, 1.3], "rev-vdW-DF2": [-0.7, -0.6, -0.5], "optB88-vdW": [0.6, 0.5, 0.4], "spread": [2.5, 2.1, 1.8]}, "other_reactions": [{"equation": "SiMe₂(NMe₂)₂ → SiMe₂(NMe₂)* + NMe₂*", "doubts": ["Some of these results are doubtful; see the notes after them."], "r²SCAN+rVV10": {"top_eV": 0.23, "reaction_energy_eV": -0.65}, "notes_on_the_results": {"doubts": ["At 250 °C its product mostly falls back.", "Another proposed path, which might be lower, came to nothing in DFT.", "On its path the molecule comes near its periodic image, so the values include that contact.", "Its reaction energy is that of a lower form of the product, to which no way was calculated."]}}]}, "SiO₂": {"cell": "1.45 nm², 101 atoms before the gas, 1×1 k-points and 540 eV", "whole_molecule": {"held_by": "2 hydrogen bonds between its N and the face's H", "shortest_distances_Å": {"its N to the face's H": 1.6}, "bader_charge_of_the_bound_molecule_e": 0.17, "binding_energy_eV": {"r²SCAN+rVV10": -1.3, "rev-vdW-DF2": -1.23, "optB88-vdW": -1.45, "HSE06-D3(BJ)": -1.28, "ωB97M-V": -1.21, "spread": "0.24 eV (18%)"}, "vibrations": "calculated", "desorption": {"log10_prefactor_per_second_at_250_C": 20.2, "log10_rate_constant_per_second": {"r²SCAN+rVV10": [5.7, 8.5, 10.3], "rev-vdW-DF2": [6.5, 9.1, 10.9], "optB88-vdW": [3.9, 7.0, 9.1], "HSE06-D3(BJ)": [5.9, 8.6, 10.4], "ωB97M-V": [6.7, 9.3, 11.0], "spread": [2.8, 2.3, 1.9]}}}, "fastest_reaction_by_r²SCAN+rVV10_at_250_C": {"equation": "O–H* + SiMe₂(NMe₂)₂ → O–SiMe₂(NMe₂)* + HNMe₂", "sort": "exchange of its NMe₂ with the face's O–H", "lengths_at_its_top_Å": {"O–H, parting": 1.95, "H–N, forming": 1.02, "Si–O, forming": 2.2}, "barrier_eV": {"r²SCAN+rVV10": 0.5, "rev-vdW-DF2": 0.55, "optB88-vdW": 0.45, "HSE06-D3(BJ)": 0.6, "ωB97M-V": 0.35, "spread": "0.25 eV (50%)"}, "top_eV": {"r²SCAN+rVV10": -0.8, "rev-vdW-DF2": -0.68, "optB88-vdW": -0.99, "HSE06-D3(BJ)": -0.69, "ωB97M-V": -0.86, "spread": "0.31 eV (39%)"}, "desorption_barrier_of_the_by_product_eV": {"r²SCAN+rVV10": 0.41, "rev-vdW-DF2": 0.37, "optB88-vdW": 0.54, "HSE06-D3(BJ)": 0.41, "ωB97M-V": 0.45, "spread": "0.17 eV (41%)"}, "vibrations": "calculated", "log10_prefactor_per_second_at_250_C": 11.3}, "log10_rate_of_the_fastest_reaction_per_site_per_second": {"r²SCAN+rVV10": [3.6, 2.3, 1.4], "rev-vdW-DF2": [2.3, 1.2, 0.4], "optB88-vdW": [4.6, 4.1, 2.9], "HSE06-D3(BJ)": [2.3, 1.2, 0.4], "ωB97M-V": [4.4, 2.9, 1.8], "spread": [2.3, 2.9, 2.5]}}}, "inhibitor_layers": {"Cu(111)": {"form": "a layer of SiC₆H₁₇N₂ from SiMe₂(NMe₂)₂, held by C–Cu bonds (SiMe₂(NMe₂)₂ → SiC₆H₁₇N₂* + ½ H₂)", "molecules_in_the_cell": 3, "molecules_per_nm2": 2.0, "height_Å": 6.1, "bonds_to_the_face": {"C–Cu": {"for_each_molecule": 1.7, "mean_Å": 2.16}, "N–Cu": {"for_each_molecule": 0.7, "mean_Å": 2.19}}, "share_of_the_face_hidden_from_above": 0.95, "widest_opening_from_above_Å": 1.1, "widest_opening_with_one_missing_Å": 5.5, "energy_of_adding_the_first_eV": {"r²SCAN+rVV10": -0.42, "rev-vdW-DF2": 0.03, "optB88-vdW": -0.05, "spread": "0.45 eV (107%)"}, "notes_on_the_results": {"doubts": ["By r²SCAN+rVV10 this form wouldn't be taken up in 100 s at 100 Pa and then stay for a second, between 100 and 300 °C, so the layer may not form.", "At 200 °C, with the inhibitor at 100 Pa and what it gives off at 0.1 Pa, this layer's free energy is about 1.4 eV a cell above that of the clean face, by r²SCAN+rVV10 and a lone molecule's thermal terms. So it would fill only with more of the inhibitor, or less of that gas."]}}, "SiO₂": {"form": "a layer of SiC₄H₁₂N from SiMe₂(NMe₂)₂, held by Si–O bonds, in place of some of the face's H (SiMe₂(NMe₂)₂ + H* → SiC₄H₁₂N* + C₂H₇N)", "molecules_in_the_cell": 3, "molecules_per_nm2": 2.1, "height_Å": 3.8, "bonds_to_the_face": {"Si–O": {"for_each_molecule": 1.0, "mean_Å": 1.68}}, "share_of_the_face_hidden_from_above": 0.74, "widest_opening_from_above_Å": 4.0, "widest_opening_with_one_missing_Å": 6.1, "face's_protons_left_in_the_cell": {"O–H": 3}, "energy_of_adding_the_first_eV": {"r²SCAN+rVV10": -1.47, "rev-vdW-DF2": -1.4, "optB88-vdW": -1.56, "HSE06-D3(BJ)": -1.49, "ωB97M-V": -1.41, "spread": "0.16 eV (11%)"}, "loss_by_heat": {"equation": "C₄H₁₂NOSi* + H* → C₄H₁₃NOSi", "doubts": ["Some of these results are doubtful; see the notes after them."], "top_eV": {"r²SCAN+rVV10": 2.06, "rev-vdW-DF2": 1.89, "optB88-vdW": 1.96, "HSE06-D3(BJ)": 2.03, "ωB97M-V": 2.03, "spread": "0.17 eV (8%)"}, "reaction_energy_with_the_by_product_in_the_gas_eV": {"r²SCAN+rVV10": 2.52, "rev-vdW-DF2": 2.26, "optB88-vdW": 2.59, "HSE06-D3(BJ)": 2.54, "ωB97M-V": 2.56, "spread": "0.33 eV (13%)"}, "vibrations": "calculated", "log10_rate_per_molecule_per_second": {"r²SCAN+rVV10": [-11.2, -6.6, -3.4], "rev-vdW-DF2": [-9.2, -4.9, -2.0], "optB88-vdW": [-10.5, -5.7, -2.6], "HSE06-D3(BJ)": [-10.9, -6.3, -3.2], "ωB97M-V": [-10.9, -6.3, -3.2], "spread": [2.0, 1.7, 1.4]}, "notes_on_the_results": {"doubts": ["Another proposed path, which might be lower, came to nothing in DFT.", "A path with a saddle 0.22 eV lower was passed over, for its poorer product or its other stages.", "The layer is crowded, in that its weakest molecule gains 0.5 eV less than a lone one in r²SCAN+rVV10. Any one molecule's loss can relieve that, so a fast loss may only thin the layer."]}}, "loss_by_H₂O": {"equation": "C₄H₁₂NSi* + H₂O → C₄H₁₃NOSi + H*", "doubts": ["Some of these results are doubtful; see the notes after them."], "top_eV": {"r²SCAN+rVV10": 0.93, "rev-vdW-DF2": 0.92, "optB88-vdW": 0.92, "HSE06-D3(BJ)": 1.05, "ωB97M-V": 1.04, "spread": "0.13 eV (14%)"}, "reaction_energy_with_the_by_product_in_the_gas_eV": {"r²SCAN+rVV10": 0.35, "rev-vdW-DF2": 0.25, "optB88-vdW": 0.52, "HSE06-D3(BJ)": 0.47, "ωB97M-V": 0.52, "spread": "0.27 eV (77%)"}, "vibrations": "calculated", "log10_rate_per_molecule_per_second": {"r²SCAN+rVV10": [-10.5, -8.3, -6.8], "rev-vdW-DF2": [-10.3, -8.2, -6.7], "optB88-vdW": [-10.3, -8.2, -6.7], "HSE06-D3(BJ)": [-11.8, -9.4, -7.7], "ωB97M-V": [-11.7, -9.3, -7.7], "spread": [1.5, 1.2, 1.0]}, "notes_on_the_results": {"doubts": ["The layer is crowded, in that its weakest molecule gains 0.5 eV less than a lone one in r²SCAN+rVV10. Any one molecule's loss can relieve that, so a fast loss may only thin the layer."]}}}}, "precursor_on_a_full_layer": {"Cu(111)": "It wasn't calculated, since this layer isn't shown to stay at any of these temperatures, by any of the methods.", "SiO₂": {"cell": "1.45 nm², with 152 atoms in the slab and its layer, 1×1 k-points and a cutoff of 540 eV", "whole_molecule": {"held_by": "no bond or hydrogen bond, going by distances", "shortest_distances_Å": {"its H to the face's O": 2.36}, "height_of_its_Hf_above_the_undisturbed_layer's_highest_heavy_atom_Å": 1.5, "bader_charge_of_the_bound_molecule_e": 0.01, "binding_energy_eV": {"r²SCAN+rVV10": -0.91, "rev-vdW-DF2": -0.88, "optB88-vdW": -1.28, "HSE06-D3(BJ)": -1.01, "ωB97M-V": -1.06, "spread": "0.40 eV (44%)"}, "vibrations": "estimated", "desorption": {"log10_prefactor_per_second_at_250_C": 18.8, "log10_rate_constant_per_second": {"r²SCAN+rVV10": [9.2, 11.0, 12.3], "rev-vdW-DF2": [9.6, 11.4, 12.6], "optB88-vdW": [4.8, 7.5, 9.3], "HSE06-D3(BJ)": [8.0, 10.1, 11.5], "ωB97M-V": [7.5, 9.7, 11.1], "spread": [4.8, 3.9, 3.3]}}}, "fastest_reaction_by_r²SCAN+rVV10_at_250_C": {"equation": "O–H* + Hf(MeCp)₂Me(OMe) → O–Hf(MeCp)₂(OMe)* + CH₄", "sort": "exchange of its Me with the face's O–H", "lengths_at_its_top_Å": {"O–H, parting": 1.39, "Hf–C, parting": 2.46, "H–C, forming": 1.27, "Hf–O, forming": 3.88}, "barrier_eV": {"r²SCAN+rVV10": 1.52, "rev-vdW-DF2": 1.54, "optB88-vdW": 1.55, "HSE06-D3(BJ)": 1.64, "ωB97M-V": 1.61, "spread": "0.12 eV (8%)"}, "top_eV": {"r²SCAN+rVV10": 0.6, "rev-vdW-DF2": 0.66, "optB88-vdW": 0.27, "HSE06-D3(BJ)": 0.62, "ωB97M-V": 0.56, "spread": "0.39 eV (65%)"}, "desorption_barrier_of_the_by_product_eV": "The products lie under 0.1 eV higher apart than where the path ended, which may be a strained state.", "vibrations": "calculated and estimated", "log10_prefactor_per_second_at_250_C": 12.8}, "log10_rate_of_the_fastest_reaction_per_site_per_second": {"r²SCAN+rVV10": [-9.8, -8.4, -7.4], "rev-vdW-DF2": [-10.5, -8.9, -7.8], "optB88-vdW": [-6.0, -5.2, -4.7], "HSE06-D3(BJ)": [-10.1, -8.6, -7.6], "ωB97M-V": [-9.0, -8.0, -7.0], "spread": [4.5, 3.7, 3.1]}, "other_reactions": [{"equation": "O–H* + Hf(MeCp)₂Me(OMe) → O–Hf(MeCp)₂Me* + MeOH", "r²SCAN+rVV10": {"top_eV": 0.48}}, {"equation": "O–[C₄H₁₂NSi]* + Hf(MeCp)₂Me(OMe) → O–Hf(MeCp)₂(OMe)* + [C₄H₁₂NSi]Me, where the inhibitor's group is in square brackets", "doubts": ["Its way in between the inhibitors wasn't followed all the way from the gas, and may have a higher point.", "Some of these results are doubtful; see the notes after them."], "notes_on_the_results": {"doubts": ["Its saddle wasn't followed down to the reactants and the products."]}}]}}, "precursor_on_a_layer_with_one_molecule_missing": {"Cu(111)": "It wasn't calculated, since this layer isn't shown to stay at any of these temperatures, by any of the methods.", "SiO₂": {"cell": "1.45 nm², with 135 atoms in the slab and its layer, 1×1 k-points and a cutoff of 540 eV", "whole_molecule": {"held_by": "no bond or hydrogen bond, going by distances", "shortest_distances_Å": {"its H to the face's O": 2.42}, "height_of_its_Hf_above_the_undisturbed_layer's_highest_heavy_atom_Å": 0.6, "bader_charge_of_the_bound_molecule_e": 0.01, "binding_energy_eV": {"r²SCAN+rVV10": -0.93, "rev-vdW-DF2": -0.86, "optB88-vdW": -1.25, "HSE06-D3(BJ)": -1.03, "ωB97M-V": -1.05, "spread": "0.39 eV (42%)"}, "vibrations": "estimated", "desorption": {"log10_prefactor_per_second_at_250_C": 18.8, "log10_rate_constant_per_second": {"r²SCAN+rVV10": [9.0, 10.9, 12.1], "rev-vdW-DF2": [9.9, 11.6, 12.7], "optB88-vdW": [5.2, 7.8, 9.6], "HSE06-D3(BJ)": [7.8, 10.0, 11.3], "ωB97M-V": [7.6, 9.7, 11.2], "spread": [4.7, 3.8, 3.1]}}}, "fastest_reaction_by_r²SCAN+rVV10_at_250_C": {"equation": "O–H* + Hf(MeCp)₂Me(OMe) → O–Hf(MeCp)₂Me* + MeOH", "sort": "exchange of its OMe with the face's O–H", "lengths_at_its_top_Å": {"O–H, parting": 1.23, "H–O, forming": 1.15, "Hf–O, forming": 2.62}, "barrier_eV": {"r²SCAN+rVV10": 0.75, "rev-vdW-DF2": 0.85, "optB88-vdW": 0.81, "HSE06-D3(BJ)": 0.77, "ωB97M-V": 0.68, "spread": "0.17 eV (23%)"}, "top_eV": {"r²SCAN+rVV10": -0.18, "rev-vdW-DF2": 0.0, "optB88-vdW": -0.44, "HSE06-D3(BJ)": -0.26, "ωB97M-V": -0.37, "spread": "0.44 eV (244%)"}, "reaction_energy_with_the_by_product_in_the_gas_eV": {"r²SCAN+rVV10": -0.33, "rev-vdW-DF2": -0.2, "optB88-vdW": -0.57, "HSE06-D3(BJ)": -0.55, "ωB97M-V": -0.62, "spread": "0.42 eV (127%)"}, "vibrations": "calculated and estimated", "log10_prefactor_per_second_at_250_C": 11.2, "notes_on_the_results": {"doubts": ["The search met a form of the layer that lies 0.30 eV below the one that it was given, and its energies count from that."]}}, "log10_rate_of_the_fastest_reaction_per_site_per_second": {"r²SCAN+rVV10": [-2.2, -2.5, -2.7], "rev-vdW-DF2": [-4.3, -4.2, -4.1], "optB88-vdW": [0.9, 0.0, -0.6], "HSE06-D3(BJ)": [-1.2, -1.7, -2.1], "ωB97M-V": [0.1, -0.7, -1.2], "spread": [5.2, 4.2, 3.5]}, "other_reactions": [{"equation": "O–H* + Hf(MeCp)₂Me(OMe) → O–Hf(MeCp)₂(OMe)* + CH₄", "r²SCAN+rVV10": {"top_eV": 0.17, "reaction_energy_with_the_by_product_in_the_gas_eV": -2.1}, "notes_on_the_results": {"doubts": ["The search met a form of the layer that lies 0.30 eV below the one that it was given, and its energies count from that."]}}], "notes_on_the_results": {"doubts": ["The search met a form of the layer that lies 0.30 eV below the one that it was given, and its energies count from that."]}}}, "comparison": {"about": "These are calculated steps on ideal slabs, and no forecast of whether or where a film grows, even where the methods agree. A rule that we built on such steps called 22 of 50 published cases of selective deposition rightly (44%), where always saying “no selectivity” gets 25. What follows comes from the same states as the rates above. The precursor's uptake is how often an empty site gains it for at least a second. Where the bound molecule stays that long, every collision is assumed to count, less any that a calculated saddle before that state turns back. Otherwise it's the collisions times the chance of its likeliest reaction that leaves its central atom there. It has a range where a product can fall back or carry that atom off, or where the whole molecule, if it ignored its neighbours, would fill most sites but leaves within a second, as the further step that uses that state up takes a second or no time. Where r²SCAN+rVV10 has a by-product leave within that second, its calculated exit is the further step, and gives no range. By our own criterion the inhibitor stays where a lone molecule takes the layer's form within 100 s at 100 Pa, and then can't return to the gas within a second. A form that loses an H to a metal, or an acidic one to a bare metallic nitride's N or a metal's adsorbed O (whose hop to the metal is assumed), stays instead unless it's over 0.2 eV uphill in free energy, with that H adsorbed or gone as H₂ at 0.1 Pa, and always where we lack the H's energy. The layer is then taken to be complete, unless heat removes one of its molecules, or takes one over the top of a scission on a metal (other than a β hydrogen's), within a second, which may only thin it, and the precursor then has no rate. Nor has it where a form that wouldn't last crosses such a top, or loses one of two fragments other than H, sooner than it returns to the gas. Otherwise, where no form stays the surface is taken to be clean, though a few molecules may still break there, and where only another form does, whose layer wasn't calculated, the precursor has no rate. A layer is full by our own cut-off on what a further molecule gains, and a missing molecule's site is as it was before the inhibitor came. Further bonds, cross-links and reactions of a molecule's leftover ligands are left out, and only a few sorts of loss were searched. A form that has given off a by-product is assumed not to return, though on a hydroxylated oxide it might, by taking a neighbouring OH's proton.", "the_inhibitor's_fate": {"Cu(111)": {"r²SCAN+rVV10": ["has no known fate (its layer's energies and a lone molecule's disagree)", "doesn't stay", "doesn't stay"], "rev-vdW-DF2": ["doesn't stay", "doesn't stay", "doesn't stay"], "optB88-vdW": ["doesn't stay", "doesn't stay", "doesn't stay"]}, "SiO₂": {"r²SCAN+rVV10": ["stays", "stays", "stays"], "rev-vdW-DF2": ["stays", "stays", "stays"], "optB88-vdW": ["stays", "stays", "stays"], "HSE06-D3(BJ)": ["stays", "stays", "stays"], "ωB97M-V": ["stays", "stays", "stays"]}}, "log10_of_the_precursor's_uptake_on_Cu(111)_over_that_on_SiO₂": {"without the inhibitor": {"r²SCAN+rVV10": ["-5.2 to 0.0", "-5.1 to -0.1", "-4.3 to 0.0"], "rev-vdW-DF2": ["-11.7 to -3.4", "-10.0 to -3.3", "-8.3 to -2.7"], "optB88-vdW": ["-10.3 to -2.1", "-9.7 to -3.1", "-9.2 to -3.6"], "spread": [4.9, 4.9]}}, "at_250_C": {"the inhibitor": "By r²SCAN+rVV10, on Cu(111) the inhibitor doesn't stay, and on SiO₂ it stays. On SiO₂ one more molecule would still lower the free energy, by up to 0.5 eV, so a real layer may be denser, and may block better. On SiO₂ each of its molecules keeps a reactive group on its Si, whose further reactions are left out.", "without the inhibitor": "By r²SCAN+rVV10, on Cu(111) the precursor is taken up by reacting (Hf(MeCp)₂Me(OMe) → C₁₄H₁₉HfO* + H*, by C–H scission), at about 10^-2 s⁻¹, or at very roughly 10^3 s⁻¹ if the product of another path (Hf(MeCp)₂Me(OMe) → Hf(MeCp)₂(OMe)* + Me*), which can fall back, is used up at once. On Cu(111) that holds only if the H that it loses doesn't return. On SiO₂ the precursor is taken up by reacting (O–H* + Hf(MeCp)₂Me(OMe) → O–Hf(MeCp)₂(OMe)* + CH₄), at about 10^3 s⁻¹. Its calculated uptake is left undecided between the two by r²SCAN+rVV10, but at least tenfold faster on SiO₂ by rev-vdW-DF2 and optB88-vdW."}}, "run_times": {"about": "Measured hours of all the calculations that this pair draws on, most of which other records share. A card is a GPU.", "programs": ["dft", "dft", "PET-MAD-S 1.6.0", "dft-python", "simple-dftd3 1.7"], "r²SCAN+rVV10": {"core_hours": 2337.42}, "rev-vdW-DF2": {"core_hours": 120.71}, "optB88-vdW": {"core_hours": 111.27}, "HSE06-D3(BJ)": {"core_hours": 19.73, "card_hours": 0.2}, "ωB97M-V": {"core_hours": 30.8, "card_hours": 0.44}, "searches, and other runs": {"core_hours": 629.63, "card_hours": 0.23}}}